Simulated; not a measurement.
{"formula": "CsNaMnCl4", "space_group": "P2_1/m", "property": "refractive index and optical absorption", "method": {"name": "r²SCAN+U+rVV10 by independent particles, moved to HSE06's gap, without excitons, local fields, phonons or spin–orbit coupling", "program": "dft", "known_error": "We have no test on magnets, and in our tests on 54 other crystals with direct gaps over 1.2 eV, it missed the refractive index measured below the gap by 3% on average."}, "notes": ["In a magnet one shift for all transitions is crude, and those within an ion's own shell, which colour many such crystals, are missing.", "The onsets share the error of HSE06's gap. We have no test on such salts of divalent manganese, and in our tests on ten ionic halides without moments, to which it gave 4 to 6 eV, HSE06 was 1.1 to 2.6 eV narrower than the measured band gap.", "The remaining notes are on the crystal's structure and ground state.", "In our tests on five chlorides and bromides, the gap in r²SCAN with a U was up to 1.5 eV too narrow.", "r²SCAN+U+rVV10 can choose the wrong magnetic order, or give one to a crystal that really has none."], "structure": {"cell": {"a": 6.64, "b": 7.047, "c": 9.236, "beta": 108.45}, "sites": [["Cs", "2e", 0.2557, 0.25, 0.4431], ["Na", "2e", 0.3046, 0.25, 0.9624], ["Mn", "2e", 0.7269, 0.25, 0.8313], ["Cl", "2e", 0.8814, 0.25, 0.6347], ["Cl", "2e", 0.974, 0.25, 0.0748], ["Cl", "4f", 0.4777, -0.0022, 0.7933]], "relaxed_in": "r²SCAN+U+rVV10 (U = 1.7 eV on Mn)", "starting_structure": "a calculated one from the Alexandria database"}, "values": {"refractive_index_at_long_wavelengths": 1.64, "electronic_permittivity": 2.69, "refractive_index_at_589_nm": 1.66, "refractive_index_at_589_nm_by_polarisation": {"along b": 1.65, "at 6° from a": 1.66, "nearly perpendicular to the ab plane": 1.67}, "birefringence_at_long_wavelengths": 0.022, "birefringence_at_589_nm": 0.024, "abbe_number": 43, "onset_of_direct_absorption_at_1_per_μm_eV": 5.7, "onset_above_band_gap_eV": 0.33, "onset_of_direct_absorption_at_10_per_μm_eV": 6.62, "direct_absorption_at_589_nm_per_μm": 0, "efficiency_of_an_ideal_solar_cell_0.5_μm_thick_by_direct_absorption_percent": 0.0}, "ground_state": {"method": "r²SCAN+U+rVV10", "program": "dft", "energy_above_hull_meV_per_atom": 90, "magnetic_order": "antiferromagnetic"}, "notes_on_the_results": {"notes": ["Every transition is moved up by 0.75 eV, which makes the least direct gap 5.38 eV, as in HSE06. That is also its band gap, to within 0.02 eV.", "The transition across r²SCAN+U+rVV10's least direct gap, at Γ, is weak: its Kane energy 2|p|²/m is 0.59 eV, as a mean over polarisations. The first transition at that point whose mean Kane energy is 1 eV or more lies 0.35 eV higher.", "Direct absorption that is under 1 per μm, but can still matter in a thick piece, begins at the least direct gap of 5.38 eV.", "Some polarisation reaches 1 per μm at 5.43 eV, and at 5.75 eV all of them do, a spread of 0.33 eV. The first polarisation lies along b and the last at 31° from a, 90° apart.", "Up to 12 eV, the mean ε₂, smoothed by 0.1 eV, has peaks of 2.5 at 7.1 eV, 3.4 at 8.9 eV and 3.2 at 10.8 eV."]}, "run_times": {"this_property": ["HSE06 single point with band energies (14 atoms, 18 k-points, bands at 7 k-points, spin-polarised): 69 s on 16 vCPUs (Intel Xeon).", "r²SCAN+U+rVV10 single point with independent-particle optics (14 atoms, 96 k-points, 24-point k-mesh for the optics, 144 bands, k·p interpolation between the k-points, spin-polarised): 1.7 min on 16 vCPUs (Intel Xeon).", "r²SCAN+U+rVV10 single point with independent-particle optics (14 atoms, 96 k-points, 1 k-point for the optics, 50 empty bands, spin-polarised): 1.9 min on 16 vCPUs (Intel Xeon).", "Together these used 77 vCPU-minutes."]}}